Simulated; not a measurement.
{"property": "core-level binding energies and their shifts (XPS)", "surface": "bare GaAs(110)", "species": "HCOOH (formic acid), adsorbed whole. 1 of its O is bonded to 1 Ga of the surface.", "structure_from": "r²SCAN+rVV10 in our DFT code relaxed it, after a search with a learned potential. It's the lowest structure found in which the adsorbate stays whole, and its reactions, which may lead lower, weren't searched for. In that functional it lies at -0.92 eV from the clean slab and the free adsorbate.", "series": ["Core levels after adsorption of HCOOH on the bare (110) faces of zinc-blende semiconductors, changing the compound"], "slab": "The slab was cut from the bulk crystal, with 5 atomic layers and a bare, relaxed back. The lowest 2 are held. Here its cell has 30 Ga, 30 As, 2 O, C and 2 H in all, on 1.35 nm², which makes 0.74 of the added species per nm².", "definition": "A binding energy is the energy that takes one electron out of that atom's core shell, with the other electrons relaxed and the nuclei held, as in the main line of an X-ray photoelectron spectrum (XPS). It counts from the clean face's vacuum level, with the substrate's own lines held where they are on the clean face, as spectra are aligned in practice. A measured spectrum counts from the sample's Fermi level, and so lies several eV lower, so it's the distances between the lines here, the substrate's included, that compare with one. A shift is this line less the other, so that a positive one is a higher binding energy. Its initial-state part is the change in the depth of the shell's Kohn–Sham level without a hole, and its final-state part is the rest, which is negative where the hole is better screened. Satellites, multiplets and vibrations are left out.", "method": "Plane-wave PAW DFT in VASP 6.6.1, in r²SCAN, HSE06 and PBEsol, all on that one structure, with a cutoff of 450 eV, real-space projectors, Gaussian smearing of 0.05 eV, a shifted 2×2 mesh, and the Coulomb kernel cut off across the vacuum. The PAW files are Ga_d, As_GW, O, C and H. Each energy is the difference of two self-consistent total energies, with and without the hole (ΔSCF). The hole is spherical and has no spin, and the rest of the core is frozen. The runs have no spin. The electron leaves the slab. Our own classical correction turns the thin slab, with a hole in every cell, into a thick solid with one hole. It treats the hole as a charge in a layered dielectric (after Komsa and Pasquarello, Phys. Rev. Lett. 110, 095505, 2013), whose permittivity is the slab's own answer to a field in r²SCAN. With a hole the bands' fillings are held, with few or no empty bands, so VASP's warnings of too few bands and of their order are expected. The energy is minimised until a step gains under 3 meV, or for at most 16 steps (twice, if those still gain over 30), in PBEsol from the ground state's orbitals, and then in each other functional from the last one's. That aims at the state which grows out of the ground state, though where the hole pulls an empty level down, electrons can drift into it. HSE06 took one point of that mesh, plus r²SCAN's change from there to the whole mesh. Charges are Bader's, from critic2, and count the hole's own. They're only a rough guide to a shift, since a hole makes its atom's basin swell, and the border between two atoms of one element moves easily. So a species' gain of Bader electrons overstates what the hole draws from the slab, most of all where its atom is bonded to the surface. A bond here is a distance within about 0.4 Å of the sum of two covalent radii.", "scale": "The calculation gives only differences, so each functional is made to match one measured line of each element, which no shift depends on: O 1s at 539.9 eV in H2O gas (as given by Ozaki et al., 2016); C 1s at 290.84 eV in CH4 gas (as given by Wang and Chong, 2025); Ga 2p3/2 at 1116.4 eV from the Fermi level in gallium (as given by the X-Ray Data Booklet), with HSE06 made to match r²SCAN on GaMe3 gas instead; As 3d5/2 at 41.7 eV from the Fermi level in arsenic (as given by the X-Ray Data Booklet), with HSE06 made to match r²SCAN on AsH3 gas instead. ", "known_errors": "Our lab check was on bare and ended faces of Si, Ge, diamond and SiC, small organic molecules on Si and Ge, and bare III–V faces. r²SCAN missed 31 measured shifts between two lines of one element in one sample by 0.12 eV on average, or 25% of their mean size (HSE06 by 0.12 eV and PBEsol by 0.14 eV), and by 0.6 at most, and had the right sign in 24 of the 25 of 0.2 eV or more. It missed 6 distances between lines of unlike elements by 0.17 eV on average, or 0.06% (HSE06 by 0.16 eV and PBEsol by 0.24 eV), and by 0.3 at most. In a change of those from one species or surface to another it missed by 0.23 eV, or 25% of the changes' mean size. That met our own marks. It had no case like this one, with such a species on this sort of substrate, so these values' errors may be larger. The scale of Ga and As is set in a metallic crystal, and carries over to other materials less well. On such scales r²SCAN's binding energies of gases were off from measurements by -0.1 to +0.1 eV for Sn, -1.2 to -0.3 eV for Ti, -1.1 to -0.3 eV for Cr, +0.3 to +0.4 eV for Fe and +0.2 to +0.9 eV for Co (at most 0.3%), and no other element was tested. A distance between such a line and another element's has that error too, and shifts between like compounds should be surer. On the molecules by which we chose the PAW files, r²SCAN's shifts differed on average from those of all-electron PySCF, whose whole core relaxes, by 0.03 eV for O (2%; 8 molecules; 0.05 eV in the final-state part alone), 0.05 eV for C (1%; 10 molecules; 0.03 eV in the final-state part alone), 0.04 eV for Ga (2%; 4 molecules; 0.29 eV in the final-state part alone) and 0.07 eV for As (3%; 3 molecules; 0.03 eV in the final-state part alone). In tests on a few insulators and semiconductors, a line moved by 0.03 eV on average and 0.16 at most with the holes twice as far apart, at the same coverage (21 holes, in PBEsol); by 0.03 eV on average and 0.10 at most with a thicker slab (9 holes, in PBEsol); by 0.01 eV on average and 0.08 at most with a finer k-mesh (15 holes, in PBEsol); by 0.03 eV on average and 0.13 at most with a cutoff of 600 eV and exact projectors (9 holes, in r²SCAN). Between our thin slabs of one compound, the distance of the substrate's own lines from each other varies by up to about 0.4 eV (0.7 in SrTiO₃). No shift of a surface species from a free molecule was checked against measurements, and such a one also has the error of the face's vacuum level. The lines are for this coverage, and include the field of the species in the other cells. In three PBEsol tests outside metals, a quarter of the coverage moved a line by 0.14 to 0.37 eV, or 14 to 27% of the species' change to the vacuum level. A line also depends on its structure: bonds 0.02 Å shorter moved one molecule's Hf 4f by 0.22 eV.", "substrate": {"about": "Its own lines are of a hole on one atom near the clean slab's middle, which is only 4 Å under its outermost atoms, moved by their initial-state shifts to the mean of that element's atoms there.", "binding_energy_eV": {"Ga 2p3/2": {"r²SCAN": 1121.82, "HSE06": 1121.84, "PBEsol": 1121.66}, "As 3d5/2": {"r²SCAN": 45.7, "HSE06": 45.74, "PBEsol": 45.76}}, "electronic_permittivity_in_the_slab's_middle_in_r²SCAN": 11.5, "change_of_the_vacuum_level_from_the_clean_face's_in_r²SCAN_eV": -0.42}, "lines": [{"line": "O 1s", "atom": "O1", "which_is": "O in HCOOH, bonded to C, and to Ga of the surface", "atoms_like_it_with_itself": 1, "bond_lengths_ang": {"C": [1.22], "surface Ga": [2.06]}, "height_over_the_clean_face's_outermost_heavy_atom_ang": 1.0, "doubt": "Its energy was slow to settle, probably as electrons drifted into a level that the hole pulls down. So every functional's value may include some or all of that transfer, and a measured line may be split, or lie higher. ", "binding_energy_eV": {"r²SCAN": 537.91, "HSE06": 537.96, "PBEsol": 537.86}, "shifts": [{"from": "free HCOOH's O bonded to C", "eV": {"r²SCAN": -0.97, "HSE06": -0.91, "PBEsol": -1.11}, "initial-state_part_in_r²SCAN_eV": 1.83, "final-state_part_in_r²SCAN_eV": -2.8}], "in_r²SCAN": {"bader_charge_without_and_with_the_hole_e": [-1.25, -0.75], "species'_gain_of_bader_electrons_with_the_hole": 0.4, "correction_for_the_hole's_images_already_included_eV": 2.24}}, {"line": "C 1s", "atom": "C2", "which_is": "C in HCOOH, bonded to H and 2 O", "atoms_like_it_with_itself": 1, "bond_lengths_ang": {"H": [1.09], "O": [1.22, 1.3]}, "height_over_the_clean_face's_outermost_heavy_atom_ang": 2.0, "doubt": "Its energy was slow to settle, probably as electrons drifted into a level that the hole pulls down. So every functional's value may include some or all of that transfer, and a measured line may be split, or lie higher. ", "binding_energy_eV": {"r²SCAN": 293.5, "HSE06": 293.91, "PBEsol": 293.17}, "shifts": [{"from": "free HCOOH's C bonded to H and 2 O", "eV": {"r²SCAN": -2.23, "HSE06": -2.0, "PBEsol": -2.42}, "initial-state_part_in_r²SCAN_eV": 1.6, "final-state_part_in_r²SCAN_eV": -3.83}], "in_r²SCAN": {"bader_charge_without_and_with_the_hole_e": [1.63, 0.45], "species'_gain_of_bader_electrons_with_the_hole": 0.72, "correction_for_the_hole's_images_already_included_eV": 2.13}}, {"line": "O 1s", "atom": "O3", "which_is": "O in HCOOH, bonded to H and C", "atoms_like_it_with_itself": 1, "bond_lengths_ang": {"H": [1.0], "C": [1.3]}, "height_over_the_clean_face's_outermost_heavy_atom_ang": 2.5, "doubt": "Its energy was slow to settle, probably as electrons drifted into a level that the hole pulls down. So every functional's value may include some or all of that transfer, and a measured line may be split, or lie higher. ", "binding_energy_eV": {"r²SCAN": 539.12, "HSE06": 539.19, "PBEsol": 538.99}, "shifts": [{"from": "free HCOOH's O bonded to H and C", "eV": {"r²SCAN": -1.63, "HSE06": -1.56, "PBEsol": -1.77}, "initial-state_part_in_r²SCAN_eV": 1.06, "final-state_part_in_r²SCAN_eV": -2.69}], "in_r²SCAN": {"bader_charge_without_and_with_the_hole_e": [-1.19, -0.79], "species'_gain_of_bader_electrons_with_the_hole": 0.43, "correction_for_the_hole's_images_already_included_eV": 2.36}}, {"line": "Ga 2p3/2", "atom": "Ga4", "which_is": "surface Ga bonded to 3 As, and to O of the species", "atoms_like_it_with_itself": 1, "bond_lengths_ang": {"As": [2.44, 2.44, 2.44], "species O": [2.06]}, "height_over_the_clean_face's_outermost_heavy_atom_ang": -0.5, "binding_energy_eV": {"r²SCAN": 1122.03, "HSE06": 1122.06, "PBEsol": 1121.86}, "shifts": [{"from": "the substrate's own line", "eV": {"r²SCAN": 0.22, "HSE06": 0.22, "PBEsol": 0.2}, "initial-state_part_in_r²SCAN_eV": -0.17, "final-state_part_in_r²SCAN_eV": 0.39}], "in_r²SCAN": {"bader_charge_without_and_with_the_hole_e": [0.86, 0.83], "correction_for_the_hole's_images_already_included_eV": 2.07}}], "agreement_of_the_functionals": {"shifts_whose_sign_they_agree_on": 4, "shifts_whose_sign_they_disagree_on": 0, "their_mean_span": "0.21 eV, or 17% of the shifts' mean size"}, "clean_face's_top_atoms'_binding_energies_in_r²SCAN_eV": ["Ga bonded to 3 As, 0.7 Å deep: 1122.11"], "structure": {"about": "In Å, with z along the outward normal. The atoms with lines are numbered, and the rest of the species and the slab's nearest atoms follow.", "cell_ang": [[11.98, 0.0, 0.0], [0.0, 11.295, 0.0], [0.0, 0.0, 21.0]], "atoms": ["O1 0.00 0.00 0.00", "C2 0.50 -0.53 0.98", "O3 -0.01 -1.60 1.54", "Ga4 0.32 1.42 -1.46", "H -0.74 -1.94 0.95", "H 1.39 -0.16 1.49", "As -1.67 -2.98 -1.01", "As 0.34 -0.25 -3.22", "As -1.66 2.76 -0.98", "As 2.33 2.72 -0.94", "Ga 0.36 -4.14 -1.66", "Ga 2.33 3.90 -3.10"]}, "run_times": ["the ground state of a slab in VASP, in PBEsol and then r²SCAN, with its answer to a field (65 atoms): 676 s on 16 vCPUs (AMD EPYC).", "the ground state of a slab in VASP, in PBEsol and then r²SCAN and then HSE06 (65 atoms): 1,051 s on 16 vCPUs (AMD EPYC).", "a core hole of a slab in VASP, in PBEsol and then r²SCAN, 4 runs (65 atoms): 327 to 454 s each on 16 vCPUs (AMD EPYC, Intel Xeon).", "a core hole of a slab in VASP, in PBEsol and then r²SCAN and then HSE06, 4 runs (65 atoms): 695 to 1,007 s each on 16 vCPUs (AMD EPYC, Intel Xeon)."]}